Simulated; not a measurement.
{"formula": "La3GaBr3", "space_group": "Pm-3m", "property": "Bader charges", "method": {"name": "r²SCAN+rVV10, with Bader's analysis of the density", "program": "our DFT code", "known_error": "In our tests on over 100 crystals, our DFT code's and VASP's mean charges of an element differed by 0.01 e in the median, and by about 0.3 e at most, in perchlorates, where our DFT code's match a calculation with all the electrons."}, "notes": ["A Bader charge is not an oxidation state: in a salt it's usually smaller, and in an alloy it also counts how the atoms share the space.", "Our own script averages the atoms' charges, and gives any maximum of the density on a bond between two like atoms of a non-metal or metalloid to those atoms.", "Electrons between the atoms, as in an electride, count as an atom's unless the density has a maximum there."], "structure": {"cell": {"a": 6.107}, "sites": [["La", "3c", 0, 0.5, 0.5], ["Ga", "1b", 0.5, 0.5, 0.5], ["Br", "3d", 0.5, 0, 0]], "relaxed_in": "r²SCAN+rVV10", "starting_structure": "a measured one from the Crystallography Open Database"}, "values": {"mean_charges_e": {"La": 1.43, "Ga": -1.77, "Br": -0.84}, "mean_basin_volumes_Å3": {"La": 25.5, "Ga": 36.8, "Br": 37.2}}, "ground_state": {"method": "r²SCAN+rVV10", "program": "our DFT code", "energy_above_hull_meV_per_atom": 0, "magnetic_order": "none"}, "run_times": {"this_property": ["Our DFT code, r²SCAN+rVV10 single point with Bader charges (7 atoms, 500 k-points): 10 s on 4 vCPUs (AMD EPYC)."]}}